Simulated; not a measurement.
{"formula": "Al2Ge2O7", "space_group": "C2/m", "property": "effective masses", "method": {"name": "r²SCAN without spin–orbit coupling or phonons, as the bare bands' conductivity masses, averaged over each edge's carriers at 300 K", "program": "The DFT code and BoltzTraP2 26.3.1", "known_error": "In our tests against HSE06 with spin–orbit coupling, r²SCAN's mean masses were 8% off for the electrons of 12 semiconductors and 13% off for the holes of nine, which were mostly too light."}, "notes": ["A carrier's mass is the harmonic mean over directions.", "The distance to the next band is the least at one k-point, among the states within 0.1 eV of the edge.", "Coordinates of k are in the reciprocal axes of the conventional cell.", "The remaining notes are on the crystal's structure and ground state.", "The gap in r²SCAN is typically 20 to 30% too narrow, by our tests."], "structure": {"cell": {"a": 5.969, "b": 8.294, "c": 4.853, "beta": 102.15}, "sites": [["Al", "4g", 0, 0.3116, 0], ["Ge", "4i", 0.25, 0, 0.39], ["O", "2c", 0, 0, 0.5], ["O", "4i", 0.43, 0, 0.7416], ["O", "8j", 0.2336, 0.1797, 0.1958]], "relaxed_in": "r²SCAN", "starting_structure": "a calculated one from the Open Quantum Materials Database"}, "values": {"electron_mass_mₑ": 0.37, "electron_masses_by_direction_mₑ": {"at 2° from c": 0.33, "at 2° from the normal to the bc plane": 0.39, "along b": 0.4}, "electron_density_of_states_mass_mₑ": 0.37, "effective_density_of_conduction_states_at_300_K_per_cm3": 5.6e+18, "conduction_bottom_at": "Γ", "distance_to_the_next_conduction_band_eV": 3.61, "hole_mass_mₑ": 2.7, "hole_masses_by_direction_mₑ": {"at 14° from [10−1]": 1.6, "along b": 2.4, "at 2° from [101]": 15}, "hole_density_of_states_mass_mₑ": 5.5, "effective_density_of_valence_states_at_300_K_per_cm3": 3.3e+20, "valence_top_at": "near k = (0.3, 0, 0.2)", "distance_to_the_next_valence_band_eV": 0.03}, "ground_state": {"method": "r²SCAN", "program": "dft", "energy_above_hull_meV_per_atom": 123, "magnetic_order": "none"}, "notes_on_the_results": {"notes": ["The remaining notes are on the crystal's structure and ground state.", "Another structure of this formula, a measured one (COD 1001676) in space group C2/c, lies 95 meV per atom below the crystal."]}, "run_times": {"this_property": ["r²SCAN single point with band energies, 2 runs (11 atoms, 80 k-points): 5 s (bands at 1 k-point) and 10 s (bands at 144 k-points) on 4 vCPUs (AMD EPYC).", "r²SCAN single point with band energies, 4 runs (11 atoms, 80 k-points): from 4 s to 13 s (both of those: bands at 320 k-points) on 16 vCPUs (AMD EPYC), summing to 35 s.", "BoltzTraP2, band interpolation and Boltzmann transport (11 atoms, 4 bands, 662 irreducible k-points): 12 s on 4 vCPUs (AMD EPYC).", "Together these used 11 vCPU-minutes."]}}